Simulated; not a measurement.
{"formula": "BaCaTe4", "space_group": "P4/nbm", "property": "point defect", "of": {"defect": "Br on Te's site"}, "method": {"name": "r²SCAN+rVV10 supercell at one k-point, searched from several starting structures in PBEsol, corrected for its size, and set against HSE06's band edges", "program": "VASP 6.6.1, with our DFT code for the band edges and the permittivity, and pydefect 0.10.1 for the correction", "known_error": "Twenty donors' levels were 0.15 eV from measured ones on average, but the seven deeper than 0.1 eV were 0.4 off and the worst 1.4; formation energies were 0.5 eV off for Schottky and Frenkel pairs, nearly all in halides, and a like calculation of neutral oxygen vacancies was 0.8 eV off."}, "notes": ["Charges from +1 to −1 were calculated, in a supercell of 48 atoms whose images lie 13.0 Å apart. There, at one mean-value k-point, away from Γ, VASP relaxed eleven defect structures with PBEsol, and then, with r²SCAN+rVV10, the best at each charge that the defect held. A relaxation stops, often at its first step in the second functional, once it is predicted to gain under 4 meV more in the first or 8 meV in the second, and that gain is counted. One that runs out of steps may have up to 50 meV left. The size correction (after Kumagai and Oba) uses a static permittivity of 10.6 to 14.0 by axis.", "Br₂ is taken as no richer than at 1000 K and 1 bar, and all else is at 0 K.", "Only the nearest neighbours are listed, so longer bonds may be left out."], "caution": "Some of these results are doubtful; see the notes after them.", "values": {"host_band_gap_eV": 0.85, "stable_charges": [0, -1], "transition_levels": [{"charges": "0/-1", "above_valence_band_eV": 0.03, "below_conduction_band_eV": 0.82, "kind": "shallow acceptor"}], "formation_energy_with_fermi_level_at_valence_band_top_eV": {"+1": 1.49, "0": 1.29, "-1": 1.32}, "formation_energy_with_fermi_level_in_mid_gap_eV": 0.9, "growth_for_these_energies": {"favours_the_defect": "most", "chemical_potentials_from_elements_at_0_K_eV": {"Br": -1.67, "Te": 0.0}, "in_equilibrium_with": ["the phases into which the crystal would decompose, in its place", "elemental Te", "solid BaTe₃ from the Materials Project", "solid BaBr₂ from the Materials Project"]}}, "structure": {"origin_choice": 2, "cell": {"a": 7.005, "c": 8.461}, "sites": [["Ba", "2a", 0.25, 0.25, 0], ["Ca", "2b", 0.25, 0.25, 0.5], ["Te", "8m", 0.1091, 0.8909, 0.2734]], "relaxed_in": "r²SCAN+rVV10", "starting_structure": "a calculated one from the Alexandria database"}, "ground_state": {"method": "r²SCAN+rVV10", "program": "our DFT code", "energy_above_hull_meV_per_atom": 34, "magnetic_order": "none"}, "notes_on_the_results": {"notes": ["Aligned by the mean electrostatic potential, HSE06's valence-band top lies 0.20 eV below r²SCAN+rVV10's, and its conduction-band bottom 0.20 eV above r²SCAN+rVV10's, whose gap is 0.46 eV with the supercell's settings. These values leave out spin–orbit coupling, which narrows the ground state's gap by 0.05 eV. Unless it is said below, a deep level stays put while those edges move, so its depth changes by that edge's shift.", "The level (0/−1) is shallow: no deeper state of its hole was found by a search that began in PBEsol, and a hydrogen-like model with a calculated band mass of 0.36 free-electron masses binds it by roughly 0.03 eV. No positive state was found to be stable in the gap (though the crossing (+1/−1) lies only 0.09 eV inside the valence band).", "At a charge of −1, it has 2 Ca at 3.04 Å, 2 Ba at 3.40 Å and 3 Te at 3.42 to 3.54 Å, where Te had 1 Te at 2.79 Å, 2 Ca at 3.31 Å and 2 Ba at 3.56 Å, and lies 0.5 Å off the site.", "At a charge of +1 it or the atoms near it can rearrange, but the best such structure that was found misses being stable by 0.20 eV where it comes nearest: it has 4 Te at 3.21 to 3.84 Å, 2 Ca at 3.27 Å and 2 Ba at 3.44 to 3.48 Å, where Te had 4 Te at 2.79 to 3.82 Å, 2 Ca at 3.31 Å and 2 Ba at 3.56 Å.", "These energies put the crystal 34 meV per atom above its competing phases of other formulas, so it is taken as level with them, which narrows the chemical potentials' range or fixes them.", "The remaining notes are on the crystal's structure and ground state.", "In r²SCAN+rVV10, a gap as narrow as this crystal's is often half the real one, or less."]}, "run_times": {"this_property": ["Our DFT code, r²SCAN single point, 2 runs (12 atoms): 8 s (36 k-points) and 15 s (96 k-points) on 4 vCPUs.", "Our DFT code, r²SCAN single point with band energies, 3 runs (12 atoms): from 11 s (54 k-points, bands at 4 k-points) to 2.0 min (64 k-points, bands at 39 k-points) on 4 vCPUs, summing to 2.4 min.", "Our DFT code, HSE06 single point with band energies (12 atoms, 32 k-points, bands at 1 k-point): 91 s on 16 vCPUs (Intel Xeon 6975P-C).", "Our DFT code, r²SCAN DFPT Γ-point phonons, permittivity and Born charges with their ground state (12 atoms, 64 k-points, further k-points of its own for the field's response): 81 s on 16 vCPUs (AMD EPYC).", "pydefect, finite-size charge corrections, 10 runs: 2 to 3 s each on 4 vCPUs (AMD EPYC), summing to 29 s.", "Its runs, timed or not, include those on the perfect crystal, and any on an element, but not those behind its hull of competing phases."]}}